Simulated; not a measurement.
{"formula": "Cu2Al2Te3S", "space_group": "C2", "property": "band gap", "method": {"name": "HSE06, without phonons or spin–orbit coupling, but for the values that name the coupling", "program": "dft", "known_error": "In our tests on 80 compounds of Cu or Ag, HSE06 missed the measured gap by 0.35 eV on average, and was usually too narrow."}, "notes": ["The change that spin–orbit coupling makes to the gap is from HSE06 made self-consistent with it."], "structure": {"cell": {"a": 12.879, "b": 5.823, "c": 5.836, "beta": 116.21}, "sites": [["Cu", "4c", 0.1137, 0, 0.8369], ["Al", "4c", 0.1178, 0.4522, 0.387], ["Te", "2a", 0, 0.7277, 0], ["Te", "4c", 0.2496, 0.7212, 0.7611], ["S", "2b", 0, 0.229, 0.5]], "relaxed_in": "r²SCAN+rVV10", "starting_structure": "a calculated one from the Open Quantum Materials Database"}, "values": {"band_gap_eV": 2.06, "gap_type": "direct", "valence_top_at": "Γ", "conduction_bottom_at": "Γ", "least_direct_gap_eV": 2.06, "band_gap_with_spin_orbit_eV": 1.94, "least_direct_gap_with_spin_orbit_eV": 1.94}, "ground_state": {"method": "r²SCAN+rVV10", "program": "dft", "energy_above_hull_meV_per_atom": 33, "band_gap_eV": 1.42, "band_gap_with_spin_orbit_eV": 1.35, "magnetic_order": "none"}, "run_times": {"this_property": ["HSE06 single point with band energies (8 atoms, 75 k-points, bands at 4 k-points): 48 s on 16 vCPUs (Intel Xeon).", "HSE06 single point (8 atoms, 16 k-points): 9 s on 16 vCPUs (Intel Xeon).", "HSE06+SOC single point (8 atoms, 16 k-points): 33 s on 16 vCPUs (Intel Xeon).", "Together these used 24 vCPU-minutes."]}}